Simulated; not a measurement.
{"formula": "MoSe2", "space_group": "P6_3/mmc", "property": "relaxed structure and ground state", "method": {"name": "PBEsol", "program": "dft", "in_general": "The crystal is relaxed with density functional theory in a plane-wave PAW code, using PBEsol, a GGA functional, with spin. DFT starts from a learned potential's guess (PET-MAD or PET-OMat) where that lies near the starting structure, and from the starting structure too where the guess goes far. A few collinear magnetic orders are tried wherever a moment survives, and the relaxation keeps the starting symmetry unless such an order lowers it. All this is at 0 K, for perfectly ordered crystals, without zero-point energy, spin–orbit coupling, a Hubbard U or long-range dispersion forces."}, "structure": {"cell": {"a": 3.269, "c": 13.123}, "sites": [["Mo", "2c", "1/3", "2/3", 0.25], ["Se", "4f", "1/3", "2/3", 0.6232]], "relaxed_in": "PBEsol", "starting_structure": "a calculated one from the Materials Project", "before_relaxation": {"space_group": "P6_3/mmc", "cell": {"a": 3.322, "c": 13.543}, "sites": [["Mo", "2c", "1/3", "2/3", 0.25], ["Se", "4f", "1/3", "2/3", 0.6278]]}}, "values": {"volume_Å3_per_atom": 20.24, "density_g_per_cm3": 6.94, "formation_energy_eV_per_atom": -0.72, "band_gap_eV": 0.88, "least_direct_gap_eV": 1.49, "magnetic_order": "none"}, "measured": ["Measured at an unlisted temperature: a = 3.288 Å and c = 12.900 Å (James and Lavik, Acta Crystallographica 16, 1183, 1963; COD 2310945). The relaxed volume is 0.6% larger. Only the cell is compared, since that entry's coordinates are uncertain."], "notes_on_the_results": {"notes": ["Relaxed MoSe₂: space group P6_3/mmc, 6 atoms in the primitive cell, 20.24 Å³ per atom, 6.94 g/cm³", "Neighbours: Mo has 6 Se at 2.52 Å and 6 Mo at 3.27 Å [MoSe₆ trigonal prism]. Se has 3 Mo at 2.52 Å.", "The strongest bonds, judged by their lengths, form layers, and the shortest contact between those is Se–Se at 3.74 Å.", "Formation energy: −0.720 eV per atom, from bcc Mo (space group Im-3m) and trigonal Se (space group P3_121).", "Magnetism: no moments survive from a start with parallel spins.", "Band gap (PBEsol): 0.88 eV, indirect, from Γ to a point near k = (0.18, 0.18, 0). The least direct gap is 1.49 eV, at K. Here k is in the reciprocal axes of the conventional cell."]}, "run_times": {"this_calculation": ["PBEsol single point (6 atoms, 98 k-points, spin-polarised): 4 s on 4 vCPUs (Intel Xeon).", "PBEsol relaxation, 3 runs (6 atoms): from 4 s (98 k-points, 2 steps) to 11 s (98 k-points, 9 steps) on 4 vCPUs (AMD EPYC), summing to 24 s.", "PBEsol single point with band energies, 3 runs (6 atoms, 300 k-points): from 5 s (bands at 20 k-points) to 15 s (bands at 97 k-points) on 4 vCPUs, summing to 25 s.", "Together these used 3.5 vCPU-minutes."]}}